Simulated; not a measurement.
{"formula": "Pm7AgCl12", "space_group": "R-3", "property": "core-level shift in X-ray photoemission", "of": {"line": "Ag 3d", "reference": "silver, in space group 225"}, "method": {"name": "r²SCAN without spin–orbit coupling, with a core electron lifted to the Fermi level on one atom in a supercell of 40 atoms, and the valence electrons relaxed (ΔSCF). Our own script subtracts the reference crystal's result", "program": "VASP 6.6.1", "known_error": "Our only tests on magnets were ten lines of Fe, Co, Ni, NiO, Co₃Sn₂S₂, CuBi₂O₄ and VN (to which r²SCAN gives moments), of which divalent Cu's lay 1.5 eV below the measured one, and the others from 0.7 below to 0.4 above, while in ionic oxides without moments most lines were about 1 eV too high."}, "notes": ["A positive shift is a higher binding energy than the reference's. The initial-state part is from the level's depth in the ground state, and the screening part is positive where the hole is screened less well than in the reference. Satellites, vibrations and surfaces are left out.", "The level's depth is from the crystal's own cell, and the screening part from two runs of the supercell with the same settings, with the hole and without. There the hole's atom is a species of its own, and the others may have softer PAW files.", "The reference was calculated at its measured structure.", "The remaining notes are on the crystal's structure and ground state.", "Pm is calculated as trivalent, with its 4f electrons held in the core, so their moment and levels are left out. Its PAW file is pslibrary's, regenerated with an added f projector that was set by agreement with VASP.", "Going by its neighbours Nd and Sm, Pm is probably divalent in salts such as its diiodide, but is held trivalent here. This crystal's salt-forming anions can't take three electrons from each Pm, so it may really hold Pm²⁺, with another gap, volume and energy, or lie above a mixture that does.", "r²SCAN+rVV10 can give a metal moments that are too large, or that the real one lacks, and can choose the wrong order."], "caution": "Some of these results are doubtful; see the notes after them.", "values": {"binding_energy_from_the_fermi_level_eV": 368.9, "binding_energy_shift_eV": 0.6, "initial_state_part_eV": 1.1, "screening_part_eV": -0.49, "counted_from": "the Fermi level", "reference_counted_from": "the Fermi level"}, "structure": {"cell": {"a": 14.974, "c": 8.626}, "sites": [["Pm", "3a", 0, 0, 0], ["Pm", "18f", 0.0442, 0.1738, 0.3039], ["Ag", "3b", 0, 0, 0.5], ["Cl", "18f", 0.0384, 0.591, 0.1612], ["Cl", "18f", 0.049, 0.1921, 0.8532]], "relaxed_in": "r²SCAN+rVV10", "starting_structure": "a guess, made by putting other elements into a known structure and scaling its cell"}, "ground_state": {"method": "r²SCAN+rVV10", "program": "our DFT code", "energy_above_hull_meV_per_atom": 93, "magnetic_order_without_4f_moments": "ferromagnetic", "kind_of_order_is_decided_in_this_method": false}, "notes_on_the_results": {"notes": ["The spins were started in the crystal's ferromagnetic order. The reference, silver, is calculated with no moments allowed, so any shift includes what the moments themselves do.", "A magnetic oxide or halide that has no gap here may be a false metal, whose orbitals can rearrange throughout the supercell once the hole lowers the symmetry, and so make the hole too cheap. A cell of 20 atoms gives the same cost within 0.1 eV, which shows no sign of such a rearrangement. It doesn't tell whether the real crystal has a gap.", "The remaining notes are on the crystal's structure and ground state.", "The magnetic order is undecided, since the lowest states are too close to rank with confidence."]}, "run_times": {"this_property": ["VASP, r²SCAN ground state with its core levels, 2 runs: 19 s (1 atom, 23×23×23 k-mesh) and 19 min (20 atoms, 200 k-points, spin-polarised) on 16 vCPUs (AMD EPYC).", "VASP, r²SCAN ΔSCF core-level binding energy from a ground state and a core-hole run, 3 runs: from 3.0 min (27 atoms, 4×4×4 k-mesh) to 10 min (40 atoms, 3×3×3 k-mesh, spin-polarised) on 16 vCPUs, summing to 21 min.", "Together these used 11 vCPU-hours.", "Its runs, timed or not, include those on its reference."]}}